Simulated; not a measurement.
{"formula": "Ca3BiO3Cl3", "space_group": "Pnma", "property": "spin–orbit splittings at the band edges", "method": {"name": "r²SCAN with spin–orbit coupling", "program": "dft", "known_error": "In our tests on 11 semiconductors with no atom heavier than tellurium, r²SCAN's split-off energies were typically 5% under the measured ones (in Carrier and Wei, arXiv:cond-mat/0403409), while its gaps are usually too narrow, and its spin splittings have had only one test against measurement (Sakano et al., arXiv:1205.3005)."}, "notes": ["The bands, and so the gap, were made self-consistent with spin–orbit coupling, with no atom moved.", "The crystal has an inversion, which with time reversal keeps every level twofold, so no band's spins are split.", "Coordinates of k are in the reciprocal axes of the conventional cell.", "The remaining notes are on the crystal's structure and ground state.", "With spin–orbit coupling a gap in r²SCAN is usually too narrow, so it needn't be nearer the real one than the gap without."], "caution": "The crystal's structure or ground state is in some doubt; see the notes after the results.", "structure": {"cell": {"a": 6.43, "b": 10.67, "c": 11.619}, "sites": [["Ca", "4c", 0.1445, 0.25, -0.0015], ["Ca", "8d", 0.1386, 0.0764, 0.6154], ["Bi", "4c", 0.111, 0.25, 0.3729], ["O", "4c", 0.2908, 0.25, 0.523], ["O", "8d", 0.0812, 0.6176, 0.5477], ["Cl", "4c", 0.345, 0.25, 0.7914], ["Cl", "8d", 0.0413, 0.5277, 0.8441]], "relaxed_in": "r²SCAN", "starting_structure": "a calculated one from the Materials Cloud three-dimensional crystals database, as copied in the data set Massive Atomic Diversity"}, "values": {"r²SCAN_gap_without_the_coupling_eV": 4.61, "r²SCAN_gap_with_the_coupling_eV": 4.36, "valence_top_at": "near k = (0.17, 0, 0)", "conduction_bottom_at": "near k = (0, 0.5, 0.25)", "valence_spin_splitting_meV": 0, "valence_spin_splitting_coefficient_α_eV_Å": 0, "conduction_spin_splitting_meV": 0, "conduction_spin_splitting_coefficient_α_eV_Å": 0}, "ground_state": {"method": "r²SCAN", "program": "dft", "energy_above_hull_meV_per_atom": 0, "magnetic_order": "none"}, "notes_on_the_results": {"notes": ["Without the coupling, neither edge is a threefold level that lies clear of the other bands, so no split-off energy is given.", "The remaining notes are on the crystal's structure and ground state.", "The ground state's band edges weren't searched for again with spin–orbit coupling, so its gap with that may be too wide.", "Without spin–orbit coupling, a wide gap in r²SCAN of an oxide of Bi is typically within about 10% of the measured edge of absorption."]}, "run_times": {"this_property": ["r²SCAN+SOC single point with band energies (40 atoms, 12 k-points, with a search for the band edges over many further k-points): 69 s on 16 vCPUs (AMD EPYC)."]}}